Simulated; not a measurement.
{"formula": "LaMg2Ni9", "space_group": "R-3m", "property": "phonon-limited electrical resistivity", "method": {"name": "An attempt at harmonic phonons and their coupling to each spin's electrons by linear response in PBEsol, without spin–orbit coupling", "program": "dft", "known_error": "It leaves out magnons and disorder of the spins, and in our tests it gave 0.24 to 0.79 times the measured resistivities of seven magnets that are ordered at 300 K, and Fe's current a polarisation of 21%, against 77% measured in a film (arXiv:2412.20531)."}, "notes": ["It's in PBEsol since we don't run r²SCAN's linear response on magnets."], "caution": "The crystal's structure or ground state is in some doubt; see the notes after the results.", "values": {"resistivity_300K_microohm_cm": null}, "structure": {"cell": {"a": 4.866, "c": 23.522}, "sites": [["La", "3a", 0, 0, 0], ["Mg", "6c", 0, 0, 0.1451], ["Ni", "3b", 0, 0, 0.5], ["Ni", "6c", 0, 0, 0.3337], ["Ni", "18h", 0.1652, 0.8348, 0.248]], "relaxed_in": "r²SCAN", "starting_structure": "a measured one from the Crystallography Open Database"}, "ground_state": {"method": "r²SCAN", "program": "dft", "energy_above_hull_meV_per_atom": 8, "magnetic_order": "ferromagnetic"}, "notes_on_the_results": {"notes": ["No value is given. PBEsol loses its moments, so the response would be of another state than the ground state's. Either state may be the real one.", "The remaining notes are on the crystal's structure and ground state.", "DFT often gives a metal weak moments that the real one lacks, so this one's may not be real."]}, "run_times": {"this_property": ["PBEsol single point, 2 runs (12 atoms, spin-polarised): 12 s (64 k-points) and 48 s (500 k-points) on 4 vCPUs (AMD EPYC).", "PBEsol relaxation (12 atoms, 256 k-points, spin-polarised, 5 steps): 9 s on 16 vCPUs (AMD EPYC).", "Together these used 6.4 vCPU-minutes."]}}